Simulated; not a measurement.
{"material": "amorphous ZrSiO₄", "defect": "W in place of Zr", "method": "These results are calculated by density functional theory, in the hybrid HSE06 unless a key names another functional. The film is modelled by 6 periodic cells, with no surface, which were chosen from 8 for a low energy, a wide gap and few dangling bonds. First the learned potential PET-MAD-S 1.6 quenched them from the melt at about 70 K/ps, with springs to keep hot anions from pairing. r²SCAN then aged each by keeping whichever of over 100 local disturbances lowered it, and r²SCAN+rVV10 relaxed it to zero stress. Plain r²SCAN then relaxed its atoms once more. Each site is a random Zr atom of a cell. The film only relaxes about the defect, and isn't melted or annealed with it, so an impurity that was there during growth may be bonded otherwise. Our plane-wave PAW DFT code relaxed each charge at fixed volume and spin, first in r²SCAN (500 eV) from distorted starts and from the neighbouring charges' structures, and then in HSE06 (450 eV) from the best of those, at Γ. Spin–orbit coupling and zero-point motion are left out. Charged cells have Kumagai and Oba's correction, and vertical levels that of Gake et al., both in our own code, with the film's dielectric constants from perturbation theory in r²SCAN, at Γ in one to three of its cells.", "known_error": "In our tests, mostly on vacancies, H and main-group guests in oxides and nitrides, a site's thermodynamic level in HSE06 moved by 0.05 eV in VASP at the same structures (root mean square), by 0.2 in a cell four times as large, and by 0.2 with 60% more starts, which moved a mean of six sites by 0.1. Most hardly moved, and a few by 1 eV or more. Those starts moved HSE06's vertical levels by 0.4 eV, and formation energies in both HSE06 and r²SCAN by 0.2, apart from two sites in Si₃N₄. Where we compared them, HSE06's gaps of such cells lay from about 1.5 eV under measured ones (SiO₂ and AlN) to about 1 over (Nb₂O₅), so whether a level near an edge is in a real film's gap isn't settled.", "check_against_measurements": "In HSE06, eleven vertical levels in amorphous oxides were 0.9 eV from measured absorption, photoemission and detrapping energies (root mean square), which misses our bar of 0.6, though an absorption also has the attraction that these leave out. The error in a change was 1.2 eV, against 2.1 for predicting none. HSE06's thermodynamic levels in two silicate glasses failed against redox potentials in melts: under 80% of pairs were in order, and changes were worse than predicting none. A melt compensates each charge and these cells don't, and the errors follow the defect's charge, by about 1 eV for each unit.", "definitions": "A level is the Fermi level at which two relaxed charges are equal in energy, whatever barrier lies between them. A vertical level keeps the atoms of its first charge, and has no attraction between electron and hole. Each method's edges are its own highest filled and lowest empty levels of the same cell with nothing added. They can be tail states, and they and the film's own traps can lie on the miscoordinated atoms that a fast quench leaves. U is the level at which a charge gains an electron less that at which it loses one. It is given only at sites where every carrier is on or beside the defect, and the spin on the W changes in both steps with no bond between anions made or broken, so its mean needn't be the difference of the mean levels. A carrier counts as spread if under about half of it lies in a sphere of 15 atoms' volume. So small a cell can't hold a shallow, hydrogen-like state. A state with no unpaired electron is spin-restricted. Each method has its own state of each charge, which is the lowest that it found, except that one with a spread carrier has to be 0.7 eV lower to count, and one with a carrier trapped elsewhere 0.5 eV. Charges that weren't tried can be lower, as the film itself can trap further carriers. A bond is any contact within 0.45 Å of the covalent radii's sum that no third atom bridges at over 80°. Formation energies have the Fermi level at the method's own valence edge, and exchange atoms with bcc W and ω-Zr. They leave out what the glass itself gained, where undoing the defect shows a gain. If the W held all the change, its formal valence would be the charge plus 4. An atom's spin or share is that in its Voronoi cell.", "charges_tried": ["+2", "+1", "0", "−1"], "site": "4 of 6", "place_angstrom": [1.15, 4.36, 3.39], "bonds_of_the_Zr_that_was_there_in_r2scan": "O at 1.98, O at 1.99, O at 2.07, O at 2.13, O at 2.22, O at 2.60 Å", "the_host_cells_atoms_by_number_of_bonds_in_r2scan": {"O": {"2": 33, "3": 35, "4": 4}, "Si": {"4": 17, "5": 1}, "Zr": {"6": 12, "7": 6}}, "structure_before_relaxing_made_from_the_r2scan_host": {"lattice_angstrom": [[10.846, 0.21, 0.172], [0.213, 11.21, -0.001], [0.174, 0.002, 11.579]], "positions_angstrom": {"O1": [8.57, 2.97, 5.72], "O2": [5.64, 5.41, 5.76], "O3": [2.3, 5.78, 4.35], "O4": [2.47, 7.05, 11.01], "O5": [10.62, 5.9, 10.34], "O6": [0.46, 8.0, 5.78], "O7": [3.17, 10.49, 6.96], "O8": [10.67, 8.79, 9.89], "O9": [7.76, 0.84, 7.7], "O10": [6.37, 3.26, 7.26], "O11": [8.54, 9.72, 11.1], "O12": [6.51, 10.5, 3.13], "O13": [4.88, 1.15, 6.89], "O14": [5.99, 8.44, 1.15], "O15": [8.59, 6.03, 6.88], "O16": [7.96, 0.76, 4.34], "O17": [9.35, 3.87, 8.25], "O18": [7.89, 5.31, 4.38], "O19": [8.63, 9.18, 2.43], "O20": [5.11, 4.96, 3.17], "O21": [10.16, 7.31, 1.25], "O22": [7.58, 3.14, 3.2], "O23": [6.12, 10.3, 8.49], "O24": [3.49, 7.21, 6.15], "O25": [8.72, 9.7, 8.37], "O26": [3.63, 1.15, 0.22], "O27": [5.93, 10.76, 11.04], "O28": [5.2, 2.65, 4.39], "O29": [7.35, 4.81, 9.73], "O30": [5.32, 3.8, 11.09], "O31": [1.43, 4.14, 6.66], "O32": [4.11, 11.25, 4.72], "O33": [5.93, 7.72, 7.25], "O34": [2.47, 8.64, 8.59], "O35": [10.5, 1.64, 6.96], "O36": [5.76, 6.27, 11.53], "O37": [3.07, 11.15, 2.49], "O38": [9.95, 3.52, 11.6], "O39": [9.89, 1.64, 9.59], "O40": [2.86, 3.35, 3.25], "O41": [3.73, 10.82, 9.44], "O42": [1.37, 2.34, 8.55], "O43": [0.93, -0.23, 8.57], "O44": [7.2, 9.99, 6.17], "O45": [10.65, 5.83, 5.38], "O46": [9.45, 0.94, 0.59], "O47": [3.59, 8.78, 3.79], "O48": [9.92, 4.56, 2.79], "O49": [2.41, 6.13, 8.23], "O50": [8.32, 7.53, 9.67], "O51": [2.47, 1.77, 6.2], "O52": [6.78, 0.91, 1.2], "O53": [3.73, 3.32, 7.87], "O54": [5.7, 1.97, 9.26], "O55": [10.0, 10.4, 5.1], "O56": [10.48, 0.89, 3.0], "O57": [1.19, 0.58, 0.6], "O58": [5.08, 2.56, 1.94], "O59": [4.05, 6.93, 2.04], "O60": [4.88, 8.51, 9.91], "O61": [4.96, 5.71, 9.15], "O62": [3.18, 9.71, 0.42], "O63": [10.66, 6.79, 7.75], "O64": [10.86, 9.95, 1.33], "O65": [8.8, 7.97, 5.36], "O66": [7.84, 5.43, 1.69], "O67": [6.12, 7.45, 3.95], "O68": [1.23, 4.86, 1.47], "O69": [7.8, 2.2, 10.7], "O70": [1.63, 10.22, 4.55], "O71": [11.0, 8.53, 3.45], "O72": [11.0, 3.1, 4.73], "Si73": [10.66, 0.35, 1.49], "Si74": [2.9, 11.24, 0.87], "Si75": [9.88, 7.08, 6.23], "Si76": [3.12, 10.29, 3.84], "Si77": [0.23, 1.2, 8.3], "Si78": [0.4, 9.18, 4.62], "Si79": [2.58, 10.24, 8.44], "Si80": [9.07, 8.97, 9.78], "Si81": [10.16, 8.69, 2.05], "Si82": [5.18, 10.12, 9.76], "Si83": [7.49, 10.5, 7.68], "Si84": [3.55, 0.56, 6.19], "Si85": [9.39, 2.11, 11.12], "Si86": [8.33, 4.58, 2.99], "Si87": [2.26, 2.92, 7.33], "Si88": [5.08, 2.43, 7.86], "Si89": [4.44, 3.47, 3.1], "Si90": [5.85, 5.13, 10.37], "Zr91": [9.0, 5.82, 9.06], "Zr92": [6.68, 3.81, 5.23], "Zr93": [5.59, 1.87, 11.45], "Zr94": [1.73, 6.25, 6.35], "Zr95": [6.93, 6.95, 5.8], "Zr96": [4.05, 6.89, 4.14], "Zr97": [7.11, 10.05, 0.98], "Zr98": [10.35, 5.33, 0.81], "Zr99": [8.01, 9.9, 4.4], "Zr100": [7.82, 2.53, 8.68], "Zr101": [4.26, 7.27, 8.21], "Zr102": [1.16, 7.15, 9.56], "Zr103": [3.88, 7.88, 0.24], "Zr104": [9.87, 1.35, 4.86], "Zr105": [10.11, 4.05, 6.37], "Zr106": [6.4, 1.32, 3.09], "Zr107": [6.13, 6.57, 1.91], "W108": [1.15, 4.36, 3.39]}}, "gap_in_hse06_ev": 5.34, "gap_in_r2scan_ev": 4.04, "levels": [{"charges": "+2/+1", "above_valence_edge_in_hse06_ev": 2.81, "below_conduction_edge_in_hse06_ev": 2.53, "above_valence_edge_in_r2scan_ev": 2.11}, {"charges": "+1/0", "above_valence_edge_in_hse06_ev": 3.72, "below_conduction_edge_in_hse06_ev": 1.62, "above_valence_edge_in_r2scan_ev": 2.99}, {"charges": "0/−1", "above_valence_edge_in_hse06_ev": 4.78, "below_conduction_edge_in_hse06_ev": 0.56, "above_valence_edge_in_r2scan_ev": 3.79}], "vertical_levels": [{"from_charge": "+2", "to_charge": "+1", "above_valence_edge_in_hse06_ev": 4.21, "below_conduction_edge_in_hse06_ev": 1.13}, {"from_charge": "+1", "to_charge": "+2", "above_valence_edge_in_hse06_ev": 1.37, "below_conduction_edge_in_hse06_ev": 3.97}, {"from_charge": "+1", "to_charge": "0", "above_valence_edge_in_hse06_ev": 4.82, "below_conduction_edge_in_hse06_ev": 0.52}, {"from_charge": "0", "to_charge": "+1", "above_valence_edge_in_hse06_ev": 2.54, "below_conduction_edge_in_hse06_ev": 2.8}, {"from_charge": "−1", "to_charge": "0", "above_valence_edge_in_hse06_ev": 3.68, "below_conduction_edge_in_hse06_ev": 1.65}], "u_by_charge_in_hse06_ev": {"+1": 0.91, "0": 1.06}, "states_in_hse06": [{"charge": "+2", "unpaired_electrons": 0, "lowest_of_the_charges_tried_at_fermi_levels": "below 2.81 eV", "formation_energy_in_r2scan_ev": 1.31, "correction_included_in_hse06_ev": 0.57, "bonds_of_the_added_W": "O at 1.76, O at 1.80, O at 1.85, O at 1.85, O at 2.09 Å", "unpaired_electrons_tried_in_either_method": [0], "starts": {"HSE06": 1, "r²SCAN": 7}, "largest_force_ev_per_angstrom": 0.035, "relaxed_positions_of_atoms_that_moved_over_0.15_angstrom": {"O1": [8.8, 2.96, 5.5], "O2": [5.78, 5.29, 5.88], "O3": [1.78, 5.57, 4.04], "O8": [10.65, 8.86, 10.03], "O9": [7.9, 0.8, 7.81], "O10": [6.49, 3.11, 7.19], "O15": [8.33, 6.51, 7.18], "O17": [9.26, 4.0, 8.12], "O24": [3.26, 6.91, 5.92], "O30": [5.22, 3.74, 10.97], "O33": [5.57, 7.84, 6.99], "O35": [10.62, 1.76, 6.97], "O39": [9.96, 1.82, 9.59], "O45": [10.4, 5.8, 5.77], "O47": [3.46, 8.8, 3.71], "O48": [10.06, 4.66, 2.93], "O50": [8.32, 7.55, 9.95], "O63": [10.57, 6.95, 7.92], "O66": [8.02, 5.53, 1.75], "O67": [5.95, 7.39, 3.91], "O68": [1.21, 4.53, 1.43], "O72": [11.29, 3.12, 4.52], "Si75": [9.7, 7.21, 6.42], "Si86": [8.43, 4.66, 3.08], "Zr91": [8.89, 5.92, 9.11], "Zr94": [1.52, 6.21, 6.43], "Zr96": [3.98, 6.97, 3.98], "Zr104": [9.94, 1.28, 4.75], "Zr105": [10.27, 3.87, 6.44], "W108": [1.23, 4.12, 3.19]}}, {"charge": "+1", "unpaired_electrons": 1, "carriers": "on or beside the defect", "lowest_of_the_charges_tried_at_fermi_levels": "above 2.81 eV and below 3.72 eV", "formation_energy_in_r2scan_ev": 3.42, "correction_included_in_hse06_ev": 0.15, "bonds_of_the_added_W": "O at 1.81, O at 1.88, O at 1.91, O at 1.93, O at 2.13 Å", "atoms_with_most_spin": [{"atom": "W108", "spin": 0.74}], "unpaired_electrons_tried_in_either_method": [1], "starts": {"HSE06": 1, "r²SCAN": 7}, "largest_force_ev_per_angstrom": 0.021, "relaxed_positions_of_atoms_that_moved_over_0.15_angstrom": {"O1": [8.78, 2.97, 5.54], "O2": [5.77, 5.3, 5.89], "O3": [2.08, 5.59, 4.19], "O9": [7.9, 0.82, 7.83], "O10": [6.49, 3.12, 7.2], "O15": [8.36, 6.45, 7.13], "O16": [8.08, 0.8, 4.25], "O17": [9.28, 3.99, 8.13], "O24": [3.34, 7.03, 6.0], "O33": [5.66, 7.84, 7.06], "O35": [10.63, 1.76, 6.97], "O39": [9.97, 1.82, 9.59], "O45": [10.45, 5.81, 5.69], "O47": [3.4, 8.72, 3.71], "O48": [10.01, 4.69, 2.9], "O50": [8.31, 7.55, 9.91], "O63": [10.58, 6.91, 7.88], "O66": [7.97, 5.54, 1.74], "O67": [5.92, 7.37, 3.92], "O68": [1.22, 4.63, 1.48], "O72": [11.24, 3.13, 4.55], "Si75": [9.73, 7.18, 6.39], "Zr94": [1.59, 6.21, 6.34], "Zr96": [3.88, 6.85, 3.99], "Zr105": [10.27, 3.91, 6.42], "Zr106": [6.53, 1.39, 3.01], "W108": [1.21, 4.16, 3.23]}}, {"charge": "0", "unpaired_electrons": 2, "carriers": "on or beside the defect", "lowest_of_the_charges_tried_at_fermi_levels": "above 3.72 eV and below 4.78 eV", "formation_energy_in_r2scan_ev": 6.4, "bonds_of_the_added_W": "O at 1.88, O at 1.95, O at 1.98, O at 2.00, O at 2.15 Å", "atoms_with_most_spin": [{"atom": "W108", "spin": 1.46}, {"atom": "O40", "spin": 0.11, "from_the_added_atom_angstrom": 1.9, "bonds": "Si at 1.57, W at 1.95 Å"}], "unpaired_electrons_tried_in_either_method": [0, 2], "starts": {"HSE06": 2, "r²SCAN": 10}, "largest_force_ev_per_angstrom": 0.03, "relaxed_positions_of_atoms_that_moved_over_0.15_angstrom": {"O1": [8.7, 2.93, 5.6], "O2": [5.76, 5.31, 5.89], "O3": [2.14, 5.61, 4.25], "O9": [7.88, 0.83, 7.83], "O10": [6.45, 3.15, 7.22], "O15": [8.37, 6.47, 7.14], "O16": [8.07, 0.79, 4.23], "O17": [9.29, 3.99, 8.1], "O24": [3.36, 7.07, 6.03], "O33": [5.68, 7.84, 7.08], "O39": [9.96, 1.81, 9.58], "O45": [10.44, 5.85, 5.68], "O47": [3.42, 8.72, 3.73], "O48": [9.99, 4.67, 2.87], "O50": [8.32, 7.53, 9.9], "O63": [10.59, 6.93, 7.88], "O66": [7.9, 5.55, 1.78], "O67": [5.94, 7.37, 3.93], "O68": [1.23, 4.64, 1.43], "O72": [11.14, 3.04, 4.6], "Si75": [9.73, 7.2, 6.39], "Zr96": [3.88, 6.84, 4.02], "Zr105": [10.25, 3.92, 6.33], "Zr106": [6.53, 1.39, 3.01], "W108": [1.2, 4.18, 3.25]}}, {"charge": "−1", "unpaired_electrons": 3, "carriers": "on or beside the defect", "lowest_of_the_charges_tried_at_fermi_levels": "above 4.78 eV", "formation_energy_in_r2scan_ev": 10.19, "correction_included_in_hse06_ev": 0.15, "bonds_of_the_added_W": "O at 2.00, O at 2.01, O at 2.09, O at 2.10, O at 2.10 Å", "atoms_with_most_spin": [{"atom": "W108", "spin": 2.14}, {"atom": "O40", "spin": 0.13, "from_the_added_atom_angstrom": 2.0, "bonds": "Si at 1.56, W at 2.00 Å"}, {"atom": "O68", "spin": 0.12, "from_the_added_atom_angstrom": 2.0, "bonds": "Zr at 1.88, W at 2.01 Å"}, {"atom": "O3", "spin": 0.1, "from_the_added_atom_angstrom": 2.1, "bonds": "Zr at 2.07, W at 2.09, Zr at 2.13 Å"}], "other_minima": [{"uncorrected_energy_over_this_in_hse06_ev": 0.18, "unpaired_electrons": 1}], "unpaired_electrons_tried_in_either_method": [1, 3], "starts": {"HSE06": 2, "r²SCAN": 16}, "largest_force_ev_per_angstrom": 0.026, "relaxed_positions_of_atoms_that_moved_over_0.15_angstrom": {"O2": [5.77, 5.29, 5.87], "O3": [2.18, 5.64, 4.3], "O9": [7.87, 0.83, 7.84], "O15": [8.39, 6.43, 7.12], "O17": [9.3, 3.97, 8.13], "O24": [3.4, 7.1, 6.05], "O33": [5.72, 7.82, 7.08], "O45": [10.46, 5.85, 5.67], "O47": [3.45, 8.72, 3.76], "O50": [8.34, 7.52, 9.89], "O63": [10.6, 6.95, 7.87], "O67": [5.98, 7.36, 3.92], "O68": [1.34, 4.81, 1.34], "O72": [11.08, 2.98, 4.67], "Si75": [9.74, 7.19, 6.39], "Zr96": [3.86, 6.8, 4.03], "Zr105": [10.27, 3.91, 6.3], "W108": [1.13, 4.18, 3.23]}}]}